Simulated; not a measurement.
{"formula": "Ba2AgSn3", "space_group": "Fmmm", "property": "orbital make-up of the electronic states", "method": {"name": "r²SCAN, with Löwdin's projections of the states", "program": "our DFT code", "known_error": "In our tests on 61 crystals, our DFT code and VASP agreed within 0.05 eV on a centre and 1 point on a share nine times in ten, but another choice of orbitals often changes a share by 10 to 60% of itself, and typically moves a centre by 0.1 eV, or by 0.3 for an early metal's d and 0.7 for a metal's p."}, "notes": ["Our DFT code projects the states on free atoms' orbitals, made orthogonal by Löwdin's method, and our own script averages over energy, so counts and shares are approximate.", "A shell's centre is the mean energy of the middle 80% of its filled states, over all its element's atoms, and its marks are the means around their 10% and 90% points. Its count includes its share of the bonds, so a formally empty shell has one too.", "Energies are from the Fermi level, and states are counted down to −12 eV, or −17 for Ba 5p, Sn 5s and Sn 5p. A shell may have gaps between its marks, so its centre is a mean and needn't be a level. Weight in a distant band can pull a mark far out, and the centre too.", "Densities of states are of both spins, and are converged to about 5%, except beside narrow peaks and in dips. Those at the Fermi level are averaged over about 0.1 eV, so beside a steep edge they take in its tail.", "The rest of the states lies in shells that aren't named, such as most elements' outer s, or in no orbital, as between the atoms. Most metals' empty p shells aren't projected on, so their neighbours' counts and shares take in part of that weight.", "The empty d shell of Ba is projected on for the shares, and not for the counts.", "The d shell of Ba is wide enough to take in part of the neighbours' states, so its weight at the Fermi level can be too high.", "These states are calculated without spin–orbit coupling, which would split Ba 5p and Sn 5p."], "structure": {"cell": {"a": 9.663, "b": 10.158, "c": 16.687}, "sites": [["Ba", "8f", 0.25, 0.25, 0.25], ["Ba", "8h", 0, 0.2444, 0], ["Ag", "8i", 0, 0, 0.3332], ["Sn", "8i", 0, 0, 0.1695], ["Sn", "16n", 0.2438, 0, 0.4152]], "relaxed_in": "r²SCAN", "starting_structure": "a calculated one from the Open Quantum Materials Database"}, "values": {"filled_shells": {"Ba 5p": {"electrons_per_atom": 6.0, "centre_eV": -14.05, "lower_mark_eV": -14.2, "upper_mark_eV": -13.9}, "Ag 4d": {"electrons_per_atom": 9.8, "centre_eV": -5.08, "lower_mark_eV": -5.7, "upper_mark_eV": -4.6}, "Sn 5s": {"electrons_per_atom": 1.5, "centre_eV": -7.48, "lower_mark_eV": -9.2, "upper_mark_eV": -3.6}, "Sn 5p": {"electrons_per_atom": 3.4, "centre_eV": -2.19, "lower_mark_eV": -6.3, "upper_mark_eV": -0.6}}, "states_at_the_fermi_level_per_eV_per_atom": 0.23, "mean_states_per_eV_per_atom_in_ranges_from_the_fermi_level": {"−1.5 to 0 eV": 0.56, "−0.3 to 0 eV": 0.2, "0 to 0.3 eV": 0.3, "0 to 1.5 eV": 0.44}, "shares_at_the_fermi_level_percent": {"Sn 5p": 47, "Ba 5d": 40, "Sn 5s": 3, "Ag 4d": 1, "the rest": 9}, "states_at_the_fermi_level_per_eV_per_atom_of_its_element": {"Ba 5d": 0.27, "Ag 4d": 0.015, "Sn 5s": 0.012, "Sn 5p": 0.21}}, "ground_state": {"method": "r²SCAN", "program": "our DFT code", "energy_above_hull_meV_per_atom": 0, "magnetic_order": "none"}, "notes_on_the_results": {"notes": ["Within 1.5 eV of the Fermi level the density of states, per eV and atom and averaged over about 0.1 eV, is highest (1.30) at −1.35 eV. It stays above half of that from −1.68 to −1.18 eV, which reaches beyond those 1.5 eV. Within 1.5 eV of the Fermi level it is lowest (0.17) at −0.10 eV."]}, "run_times": {"this_property": ["Our DFT code, r²SCAN single point with density of states, 2 runs (12 atoms, 6×6×6 k-mesh, 10×10×10 k-mesh for the density of states): 54 to 57 s each on 16 vCPUs (AMD EPYC).", "Of these, the runs added for the analysis of the shells (methods run: r²SCAN) used 15 vCPU-minutes.", "Of these, the runs added for the analysis of the Fermi level (methods run: r²SCAN) used 14 vCPU-minutes.", "A calculation may also rest on runs that weren't added for it."]}}